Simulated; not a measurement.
{"material": "amorphous SiO₂/largely crystalline HfO₂ with an oxide layer of 50% Sc and 50% Te", "family": "dipole layers between amorphous silica and largely crystalline hafnia", "design": {"dopant": "Sc", "codopant": "Te", "share": 50}, "added_cations_1e14_per_cm2": {"Sc": 3.63, "Te": 3.63}, "method": "Learned potentials made this structure. NEP89 quenched the two films, and PET-MAD relaxed them, and then, with every mass set to 25 u, melted the middle of the stack at 5000 K, held it at 3200 K for 4.5 ps, cooled it to 1400 K in 9 ps and then to 100 K, and relaxed it. r²SCAN at 500 eV (PAW, Γ point, dipole correction) then relaxed it for up to 12 steps, towards 0.12 eV/Å. Atoms tagged 0 stayed where the potentials put them, and those tagged 2 moved as one body. The undoped stacks' and crystalline oxides' values were calculated beforehand in the DFT code, with the same PAW files. A threshold shift is the vacuum step of a blank, which is the same stack with a layer of HfO₂, less this stack's.", "check_against_measurements": "This method missed its check: for six elements, differences between mean shifts were 0.32 V off, where 0.25 was allowed and predicting no change gives 0.44. That supports a large change's direction, and not its size. The other quantities are unchecked. Measured with Sc alone, in other stacks: −0.05 V for a whole film of its oxide, with fixed charge taken out (Adachi et al., ECS Transactions 11(4), 157, 2007). No measured shift was compared for Te.", "limits": "There is no silicon channel, gate metal or fixed charge, and the layer was put at the interface by hand. The potentials have no explicit long-range electrostatics. PET-MAD's energies favour large dipoles more than r²SCAN's do, so it probably exaggerates differences between layers. The slab's free faces can set its gap. The melt's height is fixed by an assumed volume for each oxide, which the added thickness mostly repeats.", "note": "This is one small glass. Its step scatters from glass to glass by 0.6 to 1.2 V, depending on the layer, so only the mean of many is a prediction. A state's shares are as the DFT code divides it among the atoms, and another division would give other shares.", "zero_of_the_shifts": "The blank only adds HfO₂ to HfO₂, which should shift nothing, yet its vacuum step lies 0.26 ± 0.05 V from that of the stack with no layer, for an unknown cause. So the zero of these shifts is unsure by about that much, and those from the blank were mostly more negative than the measured ones.", "threshold_shift_of_all_cells_V": {"mean": -0.511, "standard_error": 0.065, "cells": 126, "mean_from_the_stack_with_no_layer": -0.248}, "r2SCAN": {"vacuum_step_hafnia_less_silica_eV": -0.849, "slab_gap_eV": 3.416, "highest_filled_state_shares": {"O": 0.95, "Si": 0.0, "Hf": 0.04, "Sc": 0.0, "Te": 0.0}, "lowest_empty_state_shares": {"O": 0.41, "Si": 0.05, "Hf": 0.01, "Sc": 0.01, "Te": 0.54}, "threshold_shift_V": -0.831, "largest_force_left_eV_per_angstrom": 0.087, "dopants": {"Sc": {"effective_coordination_number": 5.08, "oxygen_bond_angstrom": 2.106, "share_of_its_oxygens_on_Si": 0.43, "share_of_its_oxygens_on_Hf": 0.52}, "Te": {"effective_coordination_number": 2.98, "oxygen_bond_angstrom": 1.895, "share_of_its_oxygens_on_Si": 0.33, "share_of_its_oxygens_on_Hf": 0.33}}, "Si_O_Si_bridges": 41, "oxygens_on_one_Si": 14, "O_O_bonds": 0}, "structure_from_the_learned_potentials": {"cell_angstrom": [10.5, 10.5, 30.0], "elements": "O O Si O O Si O Si Si O O O Si O O O O O O O O O O Si O O O O O Si Si O Si Si O O O O Si O O O O Si Si O Si Si Si O O Si Si O Si O O O Si O O O Si O Si O O Si O O O Si O O Hf O O O Hf O Hf O O O O O O Hf O O Hf O O O O O Hf O Hf O Hf O Hf O Hf Hf O Hf Hf Hf O Hf O O Hf O O Hf O Hf O Hf O O O O O O O O Hf Hf O Hf O O O O Hf O Hf O O O O O O O Sc O Te O O Sc Sc O Sc O O Te O Te O O O Te", "tags": "1011100100000111101111000110011001011110001000101000001011010010000110101212212112111221121111211222112222122221212121221122122111121112222112121111111111111111111111", "positions_angstrom": [[7.311, 5.248, 12.653], [4.267, 9.809, 9.066], [3.418, 1.262, 11.923], [9.074, 6.977, 10.532], [0.733, 9.408, 12.536], [1.011, 0.326, 7.019], [6.202, 9.382, 7.146], [6.521, 6.623, 12.971], [4.406, 6.244, 7.488], [1.91, 1.123, 5.918], [3.037, 5.492, 7.878], [6.726, 3.792, 5.458], [10.164, 8.204, 6.906], [1.018, 6.416, 10.379], [7.535, 2.285, 11.865], [4.951, 6.302, 12.953], [9.196, 4.244, 11.046], [7.624, 4.59, 7.876], [2.368, 8.955, 10.58], [7.007, 4.595, 16.107], [4.992, 1.666, 11.779], [2.745, 2.535, 12.678], [8.337, 10.475, 8.136], [10.288, 6.881, 9.448], [7.386, 8.302, 9.185], [1.818, 3.962, 9.618], [6.856, 7.135, 14.486], [5.408, 3.419, 7.74], [9.9, 5.67, 8.442], [2.25, 9.036, 12.2], [3.391, 6.147, 12.793], [10.489, 1.35, 7.724], [3.357, 1.663, 6.444], [1.716, 5.024, 10.807], [8.288, 2.269, 6.805], [0.993, 4.455, 12.199], [3.189, 5.457, 11.328], [1.042, 2.937, 14.562], [7.947, 8.157, 10.711], [9.252, 4.658, 5.954], [2.946, 2.609, 7.725], [0.332, 9.541, 6.293], [2.675, 7.608, 12.886], [2.288, 4.052, 8.054], [7.985, 3.82, 6.486], [8.599, 2.178, 9.44], [8.93, 2.693, 10.986], [4.647, 9.438, 7.525], [2.784, 10.165, 9.582], [0.233, 6.815, 6.271], [1.908, 10.267, 8.243], [6.268, 4.406, 8.729], [8.918, 1.454, 8.043], [4.84, 5.424, 6.122], [10.078, 5.589, 16.048], [10.433, 8.205, 8.52], [3.179, 10.321, 12.684], [6.196, 3.849, 10.23], [7.622, 9.087, 7.8], [8.749, 9.412, 11.376], [4.16, 0.255, 6.672], [5.475, 5.844, 8.696], [9.638, 9.097, 12.756], [4.175, 7.852, 7.278], [10.364, 5.351, 6.91], [8.543, 8.26, 6.747], [1.026, 4.237, 7.053], [1.886, 3.712, 13.399], [9.699, 5.28, 14.52], [4.233, 2.712, 5.528], [6.799, 7.684, 11.759], [5.255, 3.833, 6.143], [2.772, 7.827, 20.547], [6.691, 0.777, 24.481], [6.93, 2.441, 20.276], [6.694, 4.276, 24.491], [1.439, 0.775, 24.482], [8.429, 2.579, 18.628], [2.735, 9.517, 24.113], [8.3, 9.492, 18.092], [9.473, 7.62, 18.764], [9.461, 2.525, 22.722], [5.682, 0.805, 20.891], [3.018, 9.962, 19.203], [5.743, 2.898, 18.724], [9.132, 7.777, 24.534], [6.739, 6.023, 22.53], [4.312, 4.228, 19.233], [5.53, 4.322, 20.897], [6.736, 9.527, 22.524], [4.264, 7.882, 19.135], [0.595, 0.811, 20.74], [0.558, 2.725, 18.721], [8.233, 5.886, 18.773], [6.74, 2.533, 22.528], [0.256, 7.72, 20.866], [9.886, 1.637, 13.938], [1.487, 6.021, 22.53], [2.738, 2.521, 24.116], [6.691, 7.778, 24.483], [1.662, 6.065, 20.424], [0.263, 4.25, 20.856], [7.987, 9.523, 24.108], [4.207, 9.519, 22.722], [0.073, 0.775, 23.008], [7.988, 2.523, 24.112], [8.164, 0.652, 20.242], [7.988, 6.024, 24.115], [2.736, 6.019, 24.117], [0.073, 7.774, 23.009], [3.881, 7.771, 24.54], [6.909, 6.032, 20.36], [3.886, 4.269, 24.542], [9.731, 4.187, 16.934], [5.322, 7.771, 23.012], [9.54, 0.883, 16.579], [4.21, 6.021, 22.729], [1.43, 9.382, 20.403], [1.439, 7.771, 24.485], [0.076, 4.274, 23.012], [2.794, 4.308, 20.645], [6.811, 9.582, 20.345], [9.132, 0.771, 24.533], [9.459, 9.525, 22.716], [3.152, 3.999, 17.383], [3.88, 0.766, 24.535], [1.49, 2.531, 22.528], [3.54, 7.895, 17.262], [4.709, 5.871, 15.772], [3.031, 6.003, 18.866], [3.017, 6.045, 16.829], [5.327, 4.273, 23.016], [1.229, 5.501, 16.172], [1.596, 2.663, 20.462], [8.052, 7.885, 20.234], [4.212, 2.524, 22.728], [1.486, 9.522, 22.526], [9.135, 4.272, 24.536], [5.321, 0.771, 23.01], [5.567, 7.738, 20.901], [9.477, 4.302, 19.151], [1.443, 4.274, 24.49], [0.167, 9.377, 18.869], [9.46, 6.024, 22.726], [2.783, 1.046, 10.442], [6.854, 1.06, 16.612], [0.297, 6.01, 18.942], [5.619, 9.312, 18.802], [9.368, 5.599, 12.627], [9.512, 6.964, 16.735], [8.053, 10.163, 16.312], [3.331, 2.144, 19.52], [8.039, 4.205, 20.605], [1.434, 3.162, 16.863], [7.939, 2.873, 16.559], [2.826, 4.996, 13.855], [9.632, 0.753, 18.881], [5.489, 6.043, 18.851], [2.358, 1.333, 17.062], [6.463, 6.35, 16.25], [9.966, 1.89, 11.977], [6.022, 3.334, 12.042], [8.414, 2.526, 14.63], [9.439, 7.559, 13.1], [9.279, 10.228, 13.881], [3.818, 0.859, 18.165]]}, "structure_after_r2SCAN": {"cell_angstrom": [10.5, 10.5, 30.0], "elements": "O O Si O O Si O Si Si O O O Si O O O O O O O O O O Si O O O O O Si Si O Si Si O O O O Si O O O O Si Si O Si Si Si O O Si Si O Si O O O Si O O O Si O Si O O Si O O O Si O O Hf O O O Hf O Hf O O O O O O Hf O O Hf O O O O O Hf O Hf O Hf O Hf O Hf Hf O Hf Hf Hf O Hf O O Hf O O Hf O Hf O Hf O O O O O O O O Hf Hf O Hf O O O O Hf O Hf O O O O O O O Sc O Te O O Sc Sc O Sc O O Te O Te O O O Te", "tags": "1011100100000111101111000110011001011110001000101000001011010010000110101212212112111221121111211222112222122221212121221122122111121112222112121111111111111111111111", "positions_angstrom": [[7.336, 5.342, 12.496], [4.267, 9.809, 9.066], [3.495, 1.327, 11.884], [9.057, 6.961, 10.5], [0.8, 9.565, 12.643], [1.011, 0.326, 7.019], [6.202, 9.382, 7.146], [6.564, 6.708, 12.882], [4.406, 6.244, 7.488], [1.91, 1.123, 5.918], [3.037, 5.492, 7.878], [6.726, 3.792, 5.458], [10.164, 8.204, 6.906], [1.032, 6.453, 10.36], [7.588, 2.301, 11.802], [4.994, 6.396, 12.83], [9.262, 4.245, 10.961], [7.624, 4.59, 7.876], [2.328, 9.034, 10.602], [7.069, 4.695, 15.941], [5.067, 1.71, 11.742], [2.839, 2.625, 12.61], [8.337, 10.475, 8.136], [10.288, 6.881, 9.448], [7.386, 8.302, 9.185], [1.835, 3.976, 9.612], [6.934, 7.208, 14.378], [5.408, 3.419, 7.74], [9.9, 5.67, 8.442], [2.288, 9.136, 12.226], [3.437, 6.232, 12.718], [10.489, 1.35, 7.724], [3.357, 1.663, 6.444], [1.756, 5.072, 10.768], [8.288, 2.269, 6.805], [1.041, 4.502, 12.139], [3.223, 5.543, 11.256], [1.078, 2.983, 14.45], [8.006, 8.212, 10.681], [9.252, 4.658, 5.954], [2.946, 2.609, 7.725], [0.332, 9.541, 6.293], [2.709, 7.685, 12.867], [2.288, 4.052, 8.054], [7.985, 3.82, 6.486], [8.599, 2.178, 9.44], [8.998, 2.693, 10.965], [4.647, 9.438, 7.525], [2.792, 10.204, 9.582], [0.233, 6.815, 6.271], [1.908, 10.267, 8.243], [6.268, 4.406, 8.729], [8.918, 1.454, 8.043], [4.84, 5.424, 6.122], [10.077, 5.622, 15.818], [10.433, 8.205, 8.52], [3.265, 10.396, 12.663], [6.167, 3.867, 10.23], [7.622, 9.087, 7.8], [8.911, 9.448, 11.224], [4.16, 0.255, 6.672], [5.475, 5.844, 8.696], [9.702, 9.167, 12.672], [4.175, 7.852, 7.278], [10.364, 5.351, 6.91], [8.543, 8.26, 6.747], [1.026, 4.237, 7.053], [1.938, 3.772, 13.318], [9.714, 5.282, 14.303], [4.233, 2.712, 5.528], [6.853, 7.837, 11.743], [5.255, 3.833, 6.143], [2.766, 7.853, 20.194], [6.677, 0.796, 24.111], [6.932, 2.455, 19.928], [6.68, 4.295, 24.121], [1.426, 0.794, 24.112], [8.45, 2.578, 18.327], [2.721, 9.536, 23.743], [8.33, 9.573, 17.813], [9.508, 7.658, 18.486], [9.447, 2.543, 22.352], [5.675, 0.823, 20.507], [3.055, 9.982, 18.856], [5.796, 2.93, 18.336], [9.118, 7.795, 24.164], [6.725, 6.042, 22.16], [4.336, 4.243, 18.853], [5.526, 4.342, 20.523], [6.722, 9.545, 22.154], [4.252, 7.936, 18.775], [0.602, 0.828, 20.367], [0.561, 2.745, 18.404], [8.259, 5.919, 18.479], [6.726, 2.552, 22.158], [0.25, 7.749, 20.48], [9.885, 1.657, 13.92], [1.474, 6.04, 22.16], [2.724, 2.539, 23.745], [6.678, 7.796, 24.113], [1.692, 6.08, 20.064], [0.286, 4.261, 20.513], [7.973, 9.542, 23.738], [4.194, 9.538, 22.352], [0.06, 0.793, 22.638], [7.974, 2.541, 23.742], [8.183, 0.674, 19.93], [7.974, 6.042, 23.745], [2.722, 6.037, 23.747], [0.059, 7.792, 22.639], [3.867, 7.789, 24.17], [6.908, 6.056, 20.014], [3.872, 4.288, 24.172], [9.726, 4.216, 16.68], [5.308, 7.79, 22.642], [9.52, 0.89, 16.197], [4.196, 6.04, 22.359], [1.442, 9.41, 20.04], [1.426, 7.789, 24.115], [0.063, 4.293, 22.642], [2.81, 4.32, 20.26], [6.821, 9.607, 19.974], [9.118, 0.79, 24.163], [9.445, 9.544, 22.346], [3.198, 4.027, 17.024], [3.866, 0.784, 24.165], [1.476, 2.549, 22.158], [3.513, 7.937, 16.906], [4.807, 5.919, 15.536], [3.078, 6.038, 18.513], [3.045, 6.081, 16.471], [5.313, 4.292, 22.646], [1.22, 5.526, 15.938], [1.622, 2.68, 20.113], [8.052, 7.913, 19.917], [4.199, 2.542, 22.358], [1.472, 9.54, 22.156], [9.122, 4.29, 24.166], [5.308, 0.79, 22.64], [5.55, 7.755, 20.52], [9.485, 4.325, 18.848], [1.429, 4.292, 24.12], [0.21, 9.406, 18.494], [9.446, 6.042, 22.356], [2.842, 1.101, 10.41], [6.842, 1.058, 16.284], [0.319, 6.016, 18.614], [5.649, 9.317, 18.412], [9.4, 5.654, 12.453], [9.515, 7.009, 16.467], [8.015, 10.149, 16.014], [3.352, 2.154, 19.135], [8.037, 4.222, 20.282], [1.437, 3.224, 16.597], [7.853, 2.911, 16.34], [2.874, 5.071, 13.782], [9.649, 0.775, 18.56], [5.53, 6.052, 18.456], [2.304, 1.335, 16.731], [6.506, 6.429, 16.134], [10.046, 1.902, 11.94], [6.108, 3.353, 12.044], [8.405, 2.638, 14.416], [9.541, 7.625, 12.982], [9.149, 10.283, 13.725], [3.79, 0.876, 17.77]]}, "run_times": ["melt and quench of 2 cells with the learned potential PET-MAD, 64 runs (166 atoms): 2,055 to 4,814 s each on 4 vCPUs (AMD EPYC, Intel Xeon).", "r²SCAN relaxation, 128 runs (166 atoms): 116 to 928 s each on 16 vCPUs (AMD EPYC, Intel Xeon).", "HSE06 single point, 4 runs (166 atoms): 445 to 542 s each on 16 vCPUs (AMD EPYC)."]}